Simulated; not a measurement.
{"formula": "SiC", "space_group": "P3m1", "property": "dielectric response", "method": {"name": "r²SCAN perturbation theory, at 0 K", "program": "our DFT code", "known_error": "In our tests against measurements, in r²SCAN, electronic permittivities of main-group and closed-shell compounds were typically 4% too high (65 crystals), and static ones under 20 were 4% off (85, mostly measured at room temperature)."}, "notes": ["The indices and the reflectance, at normal incidence, hold well below the gap and above the vibrations, and the polarisability is by Clausius and Mossotti's relation. A single permittivity is a mean over directions, and the single index and the reflectance follow from the mean electronic permittivity. The principal indices are listed lowest first, and the birefringence is their spread.", "Tensors have x along a and y in the plane of a and b, and a Born tensor is that of the atom at its site's listed position, with a row for each direction of the field. An element's sites are numbered in the structure's order.", "The listed frequencies are harmonic, at Γ and transverse, with each degenerate set given once. Stability away from Γ wasn't calculated.", "The static permittivity is for a cell that keeps its shape, so it leaves out any part from a piezoelectric strain.", "The remaining notes are on the crystal's structure and ground state.", "The gap in r²SCAN is typically 20 to 30% too narrow, by our tests."], "caution": "The crystal's structure or ground state is in some doubt; see the notes after the results.", "values": {"static_permittivity": 9.92, "electronic_permittivity": 6.58, "ionic_permittivity": 3.33, "refractive_index": 2.57, "principal_refractive_indices": [2.554, 2.554, 2.59], "birefringence": 0.036, "reflectance_below_the_gap": 0.193, "electronic_polarisability_Å3_per_formula_unit": 3.21, "static_permittivity_tensor": [[9.76, 0, 0], [0, 9.76, 0], [0, 0, 10.2]], "electronic_permittivity_tensor": [[6.52, 0, 0], [0, 6.52, 0], [0, 0, 6.71]], "born_charges_e": [{"site": "Si1", "mean": 2.74, "tensor": [[2.72, 0, 0], [0, 2.72, 0], [0, 0, 2.79]]}, {"site": "Si2", "mean": 2.7, "tensor": [[2.68, 0, 0], [0, 2.68, 0], [0, 0, 2.75]]}, {"site": "Si3", "mean": 2.68, "tensor": [[2.7, 0, 0], [0, 2.7, 0], [0, 0, 2.64]]}, {"site": "Si4", "mean": 2.78, "tensor": [[2.71, 0, 0], [0, 2.71, 0], [0, 0, 2.92]]}, {"site": "Si5", "mean": 2.75, "tensor": [[2.72, 0, 0], [0, 2.72, 0], [0, 0, 2.79]]}, {"site": "C1", "mean": -2.73, "tensor": [[-2.69, 0, 0], [0, -2.69, 0], [0, 0, -2.81]]}, {"site": "C2", "mean": -2.72, "tensor": [[-2.71, 0, 0], [0, -2.71, 0], [0, 0, -2.73]]}, {"site": "C3", "mean": -2.72, "tensor": [[-2.7, 0, 0], [0, -2.7, 0], [0, 0, -2.78]]}, {"site": "C4", "mean": -2.73, "tensor": [[-2.71, 0, 0], [0, -2.71, 0], [0, 0, -2.78]]}, {"site": "C5", "mean": -2.74, "tensor": [[-2.72, 0, 0], [0, -2.72, 0], [0, 0, -2.79]]}], "infrared_active_frequencies_cm-1": [172, 173, 259, 263, 336, 337, 570, 578, 766, 775, 788, 788, 789, 800, 865, 868, 942, 944], "permittivity_that_each_adds": [0.0, 0.0, 0.0, 0.0, 0.0, 0.0, 0.0, 0.0, 0.0, 0.0, 0.01, 1.17, 0.03, 2.12, 0.0, 0.0, 0.0, 0.0], "other_optical_frequencies_cm-1": [], "highest_polar_longitudinal_frequency_cm-1": 979}, "measured": ["Measured on SiC (phase not stated): electronic permittivity 6.7 (table mostly at 300 K).", "Measured on SiC (F-43m): electronic permittivity 6.52.", "Measured on SiC (α): electronic permittivity 6.7 (from n squared).", "Measured on SiC (3-layer polytype, F-43m): highest zone-centre phonon 795 cm⁻¹ (Raman).", "Measured on SiC (3C (zinc blende), F-43m): highest zone-centre phonon 797.5 cm⁻¹ (292 K, FTIR reflectance).", "Measured on SiC (hexagonal, P63mc): refractive index 2.62 (single crystal, at 691.1 nm, 298 K).", "Measured on SiC (phase not stated): refractive index 2.68.", "Measured on SiC (phase not stated): refractive index 2.7 (below the absorption edge).", "Measured on SiC (α (4H or 6H)): size of the birefringence 0.043 (single crystal, at 589 nm).", "Measured on SiC (6-layer polytype, P63mc): size of the birefringence 0.043 (at 589 nm, Thibault's sodium-light value).", "Measured on SiC (phase not stated): size of the birefringence 0.043 (visible).", "Measured on SiC (hexagonal, P63mc): static permittivity 9.66.", "Measured on SiC (phase not stated): static permittivity 9.7 (substrate material).", "Measured on SiC (4H, P63mc): static permittivity 10 (298 K, undoped).", "Measured on SiC (3C, F-43m): zone-centre LO phonon 972 cm⁻¹ (bulk value).", "Measured on SiC (β, F-43m): zone-centre LO phonon 970 cm⁻¹.", "Measured on SiC (phase not stated): zone-centre LO phonon 968.9 cm⁻¹."], "structure": {"cell": {"a": 3.078, "c": 12.593}, "sites": [["Si", "1a", 0, 0, 0], ["Si", "1a", 0, 0, 0.4005], ["Si", "1b", "1/3", "2/3", 0.2001], ["Si", "1b", "1/3", "2/3", 0.6005], ["Si", "1c", "2/3", "1/3", 0.8003], ["C", "1a", 0, 0, 0.15], ["C", "1a", 0, 0, 0.5509], ["C", "1b", "1/3", "2/3", 0.3505], ["C", "1b", "1/3", "2/3", 0.7505], ["C", "1c", "2/3", "1/3", 0.9503]], "relaxed_in": "r²SCAN", "starting_structure": "a calculated one from the Materials Project"}, "ground_state": {"method": "r²SCAN", "program": "our DFT code", "energy_above_hull_meV_per_atom": 0, "magnetic_order": "none"}, "notes_on_the_results": {"notes": ["Of the 3.33 that the ions add to the mean permittivity, 2.12 comes from the vibration at 800 cm⁻¹ (kinetic energy 70% C and 30% Si) and 1.17 from that at 788 cm⁻¹ (70% C and 30% Si). The polar vibrations' mean frequency, weighted by what each adds and taken over inverse squares, is 796 cm⁻¹.", "The lowest optical vibration's kinetic energy is 72% Si and 28% C, and the highest one's 73% C and 27% Si.", "The remaining notes are on the crystal's structure and ground state.", "Another structure of this formula is level with the crystal within the error of its estimate. The estimate rests on a stored DFT result in VASP's r²SCAN, shifted by a fit to the scale of our DFT code's r²SCAN. Only the shift depends on a structure that a learned potential relaxed."]}, "run_times": {"this_property": ["Our DFT code, r²SCAN DFPT Γ-point phonons, permittivity and Born charges with their ground state (10 atoms, 144 k-points, 896-point k-mesh for the field's response in a reduced basis): 66 s on 16 vCPUs (AMD EPYC)."]}}